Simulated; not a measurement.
{"formula": "FeCo2Rh9", "space_group": "P4/mmm", "property": "magnetic moments under pressure", "method": {"name": "r²SCAN, from cells of slightly less and more volume with the shape and atoms relaxed, at 0 K", "program": "dft", "known_error": "In our tests of r²SCAN on three strongly magnetic metals, the net moment's fall with pressure was within 12% of the measured one in two of them, but three times too small in YFe₂, and in 29 crystals whose d ln m/d ln V was 1 or more, another meta-GGA found no magnetic order in half, and typically differed by a factor of two in the rest."}, "notes": ["The remaining notes are on the crystal's structure and ground state.", "r²SCAN puts the magnetic metals Cr, Fe and Co too low in energy beside many of their compounds, so one that has been made can seem unstable, most of all where that element is among its competing phases.", "r²SCAN can give a metal moments that are too large, or that the real one lacks, and can choose the wrong order."], "values": {"log_moment_slope_with_log_volume": 0.79, "hydrostatic_bulk_modulus_GPa": 248}, "structure": {"cell": {"a": 3.765, "c": 11.309}, "sites": [["Fe", "1a", 0, 0, 0], ["Co", "2g", 0, 0, 0.3336], ["Rh", "1c", 0.5, 0.5, 0], ["Rh", "2e", 0, 0.5, 0.5], ["Rh", "2h", 0.5, 0.5, 0.3338], ["Rh", "4i", 0, 0.5, 0.1688]], "relaxed_in": "r²SCAN", "starting_structure": "a calculated one from the Alexandria database"}, "ground_state": {"method": "r²SCAN", "program": "dft", "energy_above_hull_meV_per_atom": 32, "magnetic_order": "ferromagnetic"}, "notes_on_the_results": {"notes": ["With 2% less and more volume (steps of 0.02 in ln V), and the shape and atoms relaxed, in the same magnetic order, the pressure changes by +5.21 and −4.72 GPa, which is a bulk modulus of 248 GPa. Each 1% of volume changes a by 0.33% and c by 0.33%.", "The integral of the spin density's size, which is 1.10 μB per atom, changes by −1.60% when squeezed and by +1.55% when stretched, so d ln m/d ln V is 0.79. The net moment changes by −0.181 and +0.174 μB per formula unit."]}, "run_times": {"this_property": ["r²SCAN relaxation in a fixed cell, 7 runs (12 atoms, 588 k-points, spin-polarised): from 20 s (1 step) to 54 s (3 steps) on 16 vCPUs (Intel Xeon), summing to 3.8 min."]}}